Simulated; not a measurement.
{"formula": "InOF", "space_group": "Pmmn", "property": "orbital make-up of the electronic states", "method": {"name": "r²SCAN+rVV10, with Löwdin's projections of the states", "program": "our DFT code", "known_error": "In our tests on 61 crystals, our DFT code and VASP agreed within 0.05 eV on a centre and 1 point on a share nine times in ten, but another choice of orbitals often changes a share by 10 to 60% of itself, and typically moves a centre by 0.1 eV, or by 0.3 for an early metal's d and 0.7 for a metal's p."}, "notes": ["Our DFT code projects the states on free atoms' orbitals, made orthogonal by Löwdin's method, and our own script averages over energy, so counts and shares are approximate.", "A shell's centre is the mean energy of the middle 80% of its filled states, over all its element's atoms, and its marks are the means around their 10% and 90% points. Its count includes its share of the bonds, so a formally empty shell has one too.", "What a shell has below the lowest energy that is counted, as in the 2s bands of N, O and F, is left out, so its count can be short.", "Energies are from the valence-band top, and states are counted down to −12 eV, or −17 for In 5s. A shell may have gaps between its marks, so its centre is a mean and needn't be a level. Weight in a distant band can pull a mark far out, and the centre too.", "The shares of the highest filled and the lowest empty state are means over any states that are degenerate with them. Those within 0.3 eV can differ, since a flatter band nearby can outweigh that state.", "The rest of the states lies in shells that aren't named, such as most elements' outer s, or in no orbital, as between the atoms.", "These states are calculated without spin–orbit coupling, which would split In 5p.", "The remaining notes are on the crystal's structure and ground state.", "The gap of an oxide of Zn, Cd, In or tetravalent Sn in r²SCAN+rVV10 is often half the real one."], "caution": "The crystal's structure or ground state is in some doubt; see the notes after the results.", "values": {"filled_shells": {"In 5s": {"electrons_per_atom": 0.5, "centre_eV": -4.93, "lower_mark_eV": -5.9, "upper_mark_eV": -2.4}, "In 5p": {"electrons_per_atom": 0.6, "centre_eV": -3.32, "lower_mark_eV": -4.7, "upper_mark_eV": -1.2}, "O 2p": {"electrons_per_atom": 4.9, "centre_eV": -1.77, "lower_mark_eV": -4.5, "upper_mark_eV": -0.3}, "F 2p": {"electrons_per_atom": 5.5, "centre_eV": -3.64, "lower_mark_eV": -5.2, "upper_mark_eV": -2.2}}, "shares_within_0.3_eV_of_the_valence_band_top_percent": {"O 2p": 92, "F 2p": 2, "In 5p": 1, "In 5s": 1, "the rest": 4}, "shares_within_0.3_eV_of_the_conduction_band_bottom_percent": {"In 5s": 66, "In 5p": 6, "F 2p": 4, "O 2p": 3, "the rest": 21}, "shares_of_the_highest_filled_state_percent": {"O 2p": 92, "F 2p": 3, "In 5p": 1, "the rest": 4}, "shares_of_the_lowest_empty_state_percent": {"In 5s": 72, "F 2p": 3, "In 5p": 3, "the rest": 22}}, "structure": {"origin_choice": 2, "cell": {"a": 3.394, "b": 4.038, "c": 5.577}, "sites": [["In", "2a", 0.25, 0.25, 0.1849], ["O", "2b", 0.25, 0.75, 0.0751], ["F", "2b", 0.25, 0.75, 0.5799]], "relaxed_in": "r²SCAN+rVV10", "starting_structure": "a calculated one from the Open Quantum Materials Database"}, "ground_state": {"method": "r²SCAN+rVV10", "program": "our DFT code", "energy_above_hull_meV_per_atom": 70, "magnetic_order": "none"}, "notes_on_the_results": {"notes": ["The remaining notes are on the crystal's structure and ground state.", "The crystal lies 70 meV per atom above another structure of this formula, one from the Materials Project in space group Fddd."]}, "run_times": {"this_property": ["Our DFT code, r²SCAN+rVV10 single point with density of states (6 atoms, 240 k-points, 2,240-point k-mesh for the density of states): 11 s on 16 vCPUs (Intel Xeon)."]}}